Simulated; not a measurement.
{"material": "amorphous SiO₂/largely crystalline HfO₂ with an oxide layer of 50% Be and 50% Ti", "family": "dipole layers between amorphous silica and largely crystalline hafnia", "design": {"dopant": "Ti", "codopant": "Be", "share": 50}, "added_cations_1e14_per_cm2": {"Be": 3.63, "Ti": 3.63}, "method": "Learned potentials made this structure. NEP89 quenched the two films, and PET-MAD relaxed them, and then, with every mass set to 25 u, melted the middle of the stack at 5000 K, held it at 3200 K for 4.5 ps, cooled it to 1400 K in 9 ps and then to 100 K, and relaxed it. r²SCAN at 500 eV (PAW, Γ point, dipole correction) then relaxed it for up to 12 steps, towards 0.12 eV/Å. Atoms tagged 0 stayed where the potentials put them, and those tagged 2 moved as one body. The undoped stacks' and crystalline oxides' values were calculated beforehand in the DFT code, with the same PAW files. A threshold shift is the vacuum step of a blank, which is the same stack with a layer of HfO₂, less this stack's.", "check_against_measurements": "This method missed its check: for six elements, differences between mean shifts were 0.32 V off, where 0.25 was allowed and predicting no change gives 0.44. That supports a large change's direction, and not its size. The other quantities are unchecked. No measured shift was compared for Be. Measured with Ti alone, in other stacks: about +0.25 V for 1 nm of its oxide (Maeng et al., Applied Physics Letters 96, 082905, 2010).", "limits": "There is no silicon channel, gate metal or fixed charge, and the layer was put at the interface by hand. The potentials have no explicit long-range electrostatics. PET-MAD's energies favour large dipoles more than r²SCAN's do, so it probably exaggerates differences between layers. The slab's free faces can set its gap. The melt's height is fixed by an assumed volume for each oxide, which the added thickness mostly repeats.", "note": "This is one small glass. Its step scatters from glass to glass by 0.6 to 1.2 V, depending on the layer, so only the mean of many is a prediction. A state's shares are as the DFT code divides it among the atoms, and another division would give other shares.", "zero_of_the_shifts": "The blank only adds HfO₂ to HfO₂, which should shift nothing, yet its vacuum step lies 0.26 ± 0.05 V from that of the stack with no layer, for an unknown cause. So the zero of these shifts is unsure by about that much, and those from the blank were mostly more negative than the measured ones.", "threshold_shift_of_all_cells_V": {"mean": 0.081, "standard_error": 0.068, "cells": 128, "mean_from_the_stack_with_no_layer": 0.345}, "r2SCAN": {"vacuum_step_hafnia_less_silica_eV": -1.456, "slab_gap_eV": 3.573, "highest_filled_state_shares": {"O": 0.94, "Si": 0.0, "Hf": 0.03, "Be": 0.01, "Ti": 0.02}, "lowest_empty_state_shares": {"O": 0.18, "Si": 0.0, "Hf": 0.03, "Be": 0.0, "Ti": 0.79}, "threshold_shift_V": -0.152, "largest_force_left_eV_per_angstrom": 0.124, "dopants": {"Be": {"effective_coordination_number": 3.4, "oxygen_bond_angstrom": 1.608, "share_of_its_oxygens_on_Si": 0.31, "share_of_its_oxygens_on_Hf": 0.85}, "Ti": {"effective_coordination_number": 4.18, "oxygen_bond_angstrom": 1.874, "share_of_its_oxygens_on_Si": 0.16, "share_of_its_oxygens_on_Hf": 0.79}}, "Si_O_Si_bridges": 45, "oxygens_on_one_Si": 7, "O_O_bonds": 0}, "structure_from_the_learned_potentials": {"cell_angstrom": [10.5, 10.5, 28.0], "elements": "O O O Si O Si O Si O O O Si Si O Si O Si O O Si O O O Si Si O O O Si Si O Si O Si O Si O Si O Si O O Si O Si O O O O Si O O O O O O O O O O Si O Si O Si O O O O O Si O Hf Hf O Hf O O O O O O Hf O Hf Hf O Hf O Hf O O O O O Hf Hf Hf O O Hf O Hf O O O O Hf Hf O O O Hf O O O Hf O O Hf O O O Hf O O O O O O Hf O Hf O O O Hf O O Hf O O Hf O O O Be O Be Ti Be O O O Ti O O O O O Ti O Ti Be", "tags": "11101001101000111110100100000011100101010110010010110101001111001000111022211212212212111122111211121212112121212212112221222121211121221212122111111111111111111111", "positions_angstrom": [[2.884, 5.604, 9.869], [4.454, 3.372, 10.706], [5.999, 8.183, 10.2], [3.048, 6.274, 8.399], [7.857, 6.401, 11.749], [3.704, 4.766, 5.934], [3.866, 1.414, 7.444], [5.669, 3.049, 11.76], [0.736, 10.092, 12.262], [5.513, 8.206, 5.319], [6.392, 4.462, 11.989], [8.765, 9.824, 6.252], [5.03, 0.634, 8.261], [2.208, 0.648, 5.495], [3.498, 10.349, 10.82], [4.613, 0.395, 9.782], [5.636, 7.166, 8.979], [0.127, 0.167, 15.246], [8.632, 1.66, 9.704], [8.962, 6.721, 6.443], [4.812, 6.883, 12.505], [8.94, 5.704, 7.723], [10.147, 10.12, 5.408], [3.938, 5.849, 13.402], [7.987, 1.631, 8.238], [7.657, 6.452, 5.472], [0.04, 3.918, 8.88], [5.44, 9.821, 7.37], [5.764, 9.775, 5.763], [8.961, 4.293, 8.519], [4.208, 9.218, 11.731], [8.121, 7.722, 12.629], [0.889, 1.454, 9.228], [3.611, 1.467, 5.844], [2.461, 5.691, 5.331], [5.435, 8.199, 11.762], [8.666, 0.412, 7.442], [8.483, 1.918, 11.377], [1.766, 6.825, 7.578], [0.997, 10.342, 9.059], [6.324, 6.992, 7.517], [8.163, 4.499, 9.922], [3.119, 4.324, 10.853], [6.371, 1.542, 8.311], [6.106, 6.777, 5.911], [8.838, 0.42, 11.883], [8.414, 3.063, 7.589], [5.112, 5.533, 5.508], [2.31, 9.828, 9.868], [1.471, 6.856, 5.969], [9.331, 8.386, 11.84], [10.221, 9.707, 9.821], [4.819, 0.511, 5.167], [3.131, 4.898, 12.364], [8.879, 8.308, 6.848], [5.967, 5.776, 9.762], [3.632, 4.993, 7.554], [3.628, 3.132, 5.522], [2.326, 3.992, 15.489], [9.954, 2.847, 11.297], [9.912, 9.807, 11.413], [6.739, 8.594, 12.643], [1.202, 9.896, 5.914], [1.726, 8.403, 5.434], [7.106, 5.322, 10.832], [1.096, 9.805, 7.518], [4.09, 7.516, 8.598], [7.354, 10.024, 5.435], [6.833, 2.056, 11.298], [1.863, 3.361, 10.674], [0.512, 2.836, 9.997], [10.402, 6.494, 5.701], [4.127, 9.326, 22.399], [9.384, 9.321, 22.411], [5.274, 0.573, 22.833], [3.09, 9.213, 18.74], [7.818, 0.333, 14.714], [0.347, 2.321, 21.014], [1.855, 9.219, 17.096], [5.599, 5.825, 21.014], [5.27, 4.076, 22.828], [4.35, 8.022, 16.092], [4.123, 5.823, 22.398], [8.13, 2.321, 20.828], [8.148, 2.212, 15.198], [1.465, 0.573, 21.296], [6.431, 3.066, 15.928], [0.338, 7.483, 17.419], [4.832, 9.79, 18.031], [8.351, 5.818, 18.417], [0.35, 9.323, 21.016], [8.125, 5.825, 20.827], [2.129, 0.619, 18.948], [4.234, 2.569, 17.086], [6.553, 5.598, 17.409], [1.46, 7.572, 21.292], [8.572, 2.168, 18.81], [2.823, 2.598, 18.546], [9.734, 9.277, 17.25], [2.834, 0.578, 22.771], [1.48, 0.57, 13.76], [0.027, 7.568, 22.826], [2.953, 5.876, 18.737], [5.269, 7.574, 22.829], [9.448, 7.469, 18.947], [7.215, 0.548, 19.172], [8.088, 0.574, 22.789], [8.819, 9.343, 15.395], [4.124, 2.323, 22.4], [6.797, 3.504, 19.03], [2.872, 5.82, 20.809], [2.653, 9.421, 14.274], [1.461, 4.071, 21.293], [2.878, 9.334, 20.811], [4.725, 4.914, 14.457], [5.605, 9.326, 21.019], [0.468, 0.478, 17.367], [6.867, 7.785, 19.1], [2.83, 4.074, 22.767], [9.382, 2.319, 22.41], [0.345, 5.82, 21.01], [0.463, 7.762, 15.352], [8.084, 7.574, 22.784], [6.715, 4.074, 21.31], [0.026, 4.07, 22.828], [9.236, 4.063, 18.615], [2.877, 2.321, 20.81], [3.086, 0.914, 11.968], [2.83, 7.575, 22.761], [9.91, 0.606, 19.082], [8.234, 9.298, 18.741], [1.741, 4.155, 19.155], [9.379, 5.819, 22.41], [8.506, 2.725, 13.2], [8.084, 4.072, 22.784], [8.134, 9.331, 20.828], [4.227, 3.089, 15.133], [0.031, 0.57, 22.831], [1.67, 7.576, 19.164], [6.719, 0.574, 21.313], [7.306, 8.914, 16.812], [5.604, 2.323, 21.02], [6.714, 7.574, 21.311], [3.301, 1.435, 14.488], [2.774, 6.515, 14.388], [2.035, 6.244, 16.911], [3.949, 1.413, 13.098], [1.066, 2.507, 13.454], [0.977, 3.217, 15.888], [5.826, 3.963, 17.63], [2.282, 5.512, 15.529], [5.068, 2.458, 13.16], [10.275, 5.405, 13.861], [8.949, 1.484, 16.935], [2.581, 8.185, 15.417], [9.433, 6.226, 16.688], [8.606, 7.626, 14.212], [4.252, 4.382, 18.625], [1.34, 2.289, 17.11], [4.222, 7.432, 18.673], [10.183, 3.657, 13.434], [9.984, 3.244, 15.313], [5.567, 8.257, 17.454], [9.918, 6.599, 14.832]]}, "structure_after_r2SCAN": {"cell_angstrom": [10.5, 10.5, 28.0], "elements": "O O O Si O Si O Si O O O Si Si O Si O Si O O Si O O O Si Si O O O Si Si O Si O Si O Si O Si O Si O O Si O Si O O O O Si O O O O O O O O O O Si O Si O Si O O O O O Si O Hf Hf O Hf O O O O O O Hf O Hf Hf O Hf O Hf O O O O O Hf Hf Hf O O Hf O Hf O O O O Hf Hf O O O Hf O O O Hf O O Hf O O O Hf O O O O O O Hf O Hf O O O Hf O O Hf O O Hf O O O Be O Be Ti Be O O O Ti O O O O O Ti O Ti Be", "tags": "11101001101000111110100100000011100101010110010010110101001111001000111022211212212212111122111211121212112121212212112221222121211121221212122111111111111111111111", "positions_angstrom": [[2.858, 5.594, 9.856], [4.443, 3.303, 10.495], [6.034, 8.164, 10.165], [3.048, 6.274, 8.399], [7.8, 6.337, 11.693], [3.704, 4.766, 5.934], [3.866, 1.414, 7.444], [5.62, 2.969, 11.584], [0.641, 10.153, 12.084], [5.513, 8.206, 5.319], [6.324, 4.378, 11.901], [8.765, 9.824, 6.252], [5.03, 0.634, 8.261], [2.208, 0.648, 5.495], [3.458, 10.266, 10.756], [4.584, 0.349, 9.76], [5.633, 7.153, 8.961], [0.049, -0.003, 15.012], [8.687, 1.694, 9.673], [8.962, 6.721, 6.443], [4.835, 6.814, 12.408], [8.94, 5.704, 7.723], [10.147, 10.12, 5.408], [4.003, 5.743, 13.299], [7.987, 1.631, 8.238], [7.657, 6.452, 5.472], [0.04, 3.918, 8.88], [5.44, 9.821, 7.37], [5.764, 9.775, 5.763], [8.961, 4.293, 8.519], [4.192, 9.158, 11.674], [8.094, 7.656, 12.54], [0.905, 1.411, 9.213], [3.611, 1.467, 5.844], [2.461, 5.691, 5.331], [5.434, 8.162, 11.709], [8.666, 0.412, 7.442], [8.435, 1.872, 11.339], [1.766, 6.825, 7.578], [0.97, 10.3, 9.045], [6.324, 6.992, 7.517], [8.15, 4.456, 9.914], [3.131, 4.261, 10.748], [6.371, 1.542, 8.311], [6.106, 6.777, 5.911], [8.696, 0.321, 11.755], [8.414, 3.063, 7.589], [5.112, 5.533, 5.508], [2.265, 9.72, 9.835], [1.471, 6.856, 5.969], [9.309, 8.319, 11.756], [10.145, 9.661, 9.711], [4.819, 0.511, 5.167], [3.246, 4.742, 12.281], [8.879, 8.308, 6.848], [5.926, 5.741, 9.716], [3.632, 4.993, 7.554], [3.628, 3.132, 5.522], [2.377, 3.885, 15.288], [10.002, 2.736, 11.301], [9.813, 9.762, 11.293], [6.732, 8.555, 12.597], [1.202, 9.896, 5.914], [1.726, 8.403, 5.434], [7.052, 5.262, 10.778], [1.096, 9.805, 7.518], [4.09, 7.516, 8.598], [7.354, 10.024, 5.435], [6.786, 1.988, 11.13], [1.852, 3.326, 10.646], [0.509, 2.792, 9.961], [10.402, 6.494, 5.701], [4.069, 9.186, 22.13], [9.326, 9.181, 22.142], [5.216, 0.433, 22.564], [3.039, 9.078, 18.481], [7.721, 0.261, 14.46], [0.289, 2.181, 20.745], [1.798, 9.083, 16.853], [5.541, 5.685, 20.744], [5.212, 3.936, 22.559], [4.273, 7.89, 15.857], [4.065, 5.683, 22.129], [8.072, 2.182, 20.559], [8.063, 2.12, 15.001], [1.407, 0.433, 21.027], [6.39, 2.966, 15.739], [0.284, 7.353, 17.189], [4.773, 9.673, 17.782], [8.292, 5.664, 18.165], [0.292, 9.183, 20.746], [8.067, 5.685, 20.558], [2.069, 0.489, 18.678], [4.229, 2.412, 16.88], [6.513, 5.493, 17.151], [1.401, 7.432, 21.023], [8.523, 2.022, 18.553], [2.73, 2.457, 18.219], [9.674, 9.136, 17.024], [2.775, 0.438, 22.502], [1.479, 0.451, 13.621], [-0.031, 7.428, 22.557], [2.894, 5.74, 18.487], [5.211, 7.434, 22.56], [9.384, 7.31, 18.699], [7.161, 0.416, 18.907], [8.03, 0.434, 22.52], [8.707, 9.304, 15.192], [4.066, 2.183, 22.131], [6.753, 3.436, 18.809], [2.814, 5.68, 20.54], [2.572, 9.274, 14.025], [1.403, 3.931, 21.024], [2.82, 9.194, 20.542], [4.792, 4.85, 14.381], [5.547, 9.186, 20.75], [0.417, 0.332, 17.126], [6.803, 7.644, 18.841], [2.772, 3.934, 22.498], [9.323, 2.179, 22.141], [0.286, 5.68, 20.741], [0.48, 7.59, 15.132], [8.026, 7.434, 22.515], [6.657, 3.934, 21.041], [-0.032, 3.93, 22.559], [9.187, 3.919, 18.337], [2.819, 2.181, 20.541], [3.003, 0.844, 11.872], [2.772, 7.435, 22.492], [9.885, 0.52, 18.846], [8.154, 9.151, 18.483], [1.68, 4.011, 18.875], [9.321, 5.679, 22.14], [8.405, 2.64, 12.995], [8.025, 3.932, 22.515], [8.075, 9.191, 20.559], [4.228, 2.979, 14.948], [-0.027, 0.43, 22.562], [1.606, 7.445, 18.907], [6.661, 0.434, 21.044], [7.221, 8.836, 16.582], [5.546, 2.184, 20.751], [6.656, 7.434, 21.042], [3.308, 1.289, 14.362], [2.758, 6.376, 14.19], [1.985, 6.117, 16.684], [3.917, 1.311, 12.972], [1.03, 2.439, 13.685], [1.02, 2.946, 15.343], [5.773, 3.868, 17.407], [2.274, 5.384, 15.337], [5.009, 2.372, 12.974], [10.175, 5.317, 13.655], [8.875, 1.294, 16.684], [2.481, 8.034, 15.174], [9.372, 6.114, 16.412], [8.574, 7.535, 14.104], [4.189, 4.271, 18.35], [1.332, 2.08, 16.706], [4.161, 7.301, 18.421], [10.1, 3.59, 13.288], [9.808, 3.208, 15.126], [5.485, 8.134, 17.196], [9.834, 6.469, 14.724]]}, "run_times": ["melt and quench of 2 cells with the learned potential PET-MAD, 64 runs (164 atoms): 2,217 to 6,527 s each on 4 vCPUs (AMD EPYC, Intel Xeon).", "r²SCAN relaxation, 128 runs (164 atoms): 104 to 839 s each on 16 vCPUs (AMD EPYC, Intel Xeon).", "HSE06 single point, 4 runs (164 atoms): 380 to 562 s each on 16 vCPUs (AMD EPYC)."]}